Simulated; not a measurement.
{"formula": "YZn2Sn2", "space_group": "Cmcm", "property": "electric field gradients and quadrupole couplings", "method": {"name": "r²SCAN", "program": "dft", "known_error": "In our tests on 74 crystals, 83 quadrupole couplings of various elements lay typically 10% from the measured ones, and within 25% four times in five, though small ones can be far off."}, "notes": ["The gradients are for atoms at rest. Vzz is the tensor's principal value of largest size. A coupling is the size of eQVzz/h, for the isotope's tabulated quadrupole moment Q (Stone, IAEA, INDC(NDS)-0833, 2021). A site's number counts its element's sites in the structure's order.", "Spin–orbit coupling is left out, which can move the gradients at and beside Sn. In our tests it moved some heavy elements' by next to nothing, and Bi's in Bi₂Se₃ by over half.", "The remaining notes are on the crystal's structure and ground state.", "r²SCAN puts grey tin, the reference for Sn, about 0.1 eV per atom too far below white tin, the metal (against the real difference in Mehl et al., arXiv:2010.07168). So a metal's formation energy can be about 0.1 eV too high for each Sn atom, as our fit to measured intermetallics also finds, with a wide scatter. That changes its energy above the hull only where elemental Sn is a competing phase."], "caution": "Some of these results are doubtful; see the notes after them.", "values": {"sites": {"Y": {"Vzz_1e21_V_per_m2": 0.64, "asymmetry": 0.16}, "Zn1": {"Vzz_1e21_V_per_m2": -0.83, "asymmetry": 0.43, "Vzz_axis": "along b", "isotope": "67Zn", "quadrupole_coupling_size_MHz": 2.45, "highest_NQR_line_MHz": 0.712}, "Zn2": {"Vzz_1e21_V_per_m2": -1.5, "asymmetry": 0.49, "Vzz_axis": "along b", "isotope": "67Zn", "quadrupole_coupling_size_MHz": 4.43, "highest_NQR_line_MHz": 1.27}, "Sn1": {"Vzz_1e21_V_per_m2": 23.9, "asymmetry": 0.01}, "Sn2": {"Vzz_1e21_V_per_m2": -14.6, "asymmetry": 0.03}}}, "structure": {"cell": {"a": 4.332, "b": 22.576, "c": 4.347}, "sites": [["Y", "4c", 0, 0.1403, 0.25], ["Zn", "4c", 0, 0.5359, 0.25], ["Zn", "4c", 0, 0.9691, 0.25], ["Sn", "4c", 0, 0.3852, 0.25], ["Sn", "4c", 0, 0.75, 0.25]], "relaxed_in": "r²SCAN", "starting_structure": "a calculated one from the Alexandria database"}, "ground_state": {"method": "r²SCAN", "program": "dft", "energy_above_hull_meV_per_atom": 54, "magnetic_order": "none"}, "notes_on_the_results": {"notes": ["At Y, Sn1 and Sn2, a coarser mesh of k-points may change the gradient by up to a quarter, or by 0.04 × 10²¹ V/m² where it is small."]}, "run_times": {"this_property": ["r²SCAN single point with electric field gradients, 2 runs (10 atoms): 14 s (880 k-points) and 24 s (1,980 k-points) on 16 vCPUs (AMD EPYC)."]}}